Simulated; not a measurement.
{"formula": "Ag6AuS4", "space_group": "Cm", "property": "relaxed structure and formation energy", "method": {"name": "r²SCAN", "program": "dft", "known_error": "On compounds other than oxides and halides in our tests, it missed measured formation enthalpies by 0.06 eV per atom and volumes by 1.6% on average. Its competing phases and elements may have used any of our builds. Put on one zero, their energies agreed within 0.13 meV per atom in nine of ten, but about one magnetic run in fifty ended in another state."}, "notes": ["A learned potential took the relaxation's first steps, and DFT finished it. No distortion of lower symmetry was looked for, except any that an order of spins or orbitals brings, so the crystal may be unstable against one.", "The values with spin–orbit coupling rest on a further run, with no atom moved. All the others leave it out.", "The hull is built from a list of measured and predicted phases of these elements, in the same method. Most of those were relaxed by a learned potential and then loosely by DFT, which in a few left the potential's cell as it was.", "In our tests the cohesive energies of 22 transition metals missed by 0.4 eV per atom on average, and a compound carries its elements' errors in proportion.", "The states at the Fermi level are averaged over about 0.1 eV.", "A label such as Ag1 counts that element's sites, in the structure's order.", "The formation energy is relative to fcc Ag, fcc Au and orthorhombic S₈.", "Our list of phases has no other structure of this formula, so none was compared."], "structure": {"cell": {"a": 8.41, "b": 8.904, "c": 7.246, "beta": 124.33}, "sites": [["Ag", "2a", 0, 0, 0], ["Ag", "2a", 0.3323, 0, 0.9934], ["Ag", "4b", 0.0078, 0.3195, 0.6599], ["Ag", "4b", 0.1853, 0.3166, 0.2506], ["Au", "2a", 0.0227, 0, 0.5305], ["S", "2a", 0.2444, 0, 0.4324], ["S", "2a", 0.7636, 0, 0.5679], ["S", "4b", 0.3133, 0.2656, 0.017]], "relaxed_in": "r²SCAN", "before_relaxation": {"source": "a calculated one from the Alexandria database", "space_group": "Cm", "cell": {"a": 8.528, "b": 8.939, "c": 7.344, "beta": 124.77}, "sites": [["Ag", "2a", 0, 0, 0], ["Ag", "2a", 0.3341, 0, 0.9976], ["Ag", "4b", 0.0107, 0.3213, 0.6641], ["Ag", "4b", 0.1875, 0.3157, 0.2507], ["Au", "2a", 0.0265, 0, 0.533], ["S", "2a", 0.2458, 0, 0.4339], ["S", "2a", 0.7668, 0, 0.5668], ["S", "4b", 0.3154, 0.2668, 0.0197]]}}, "values": {"formation_energy_eV_per_atom": -0.07, "energy_above_hull_meV_per_atom": 58, "cohesive_energy_eV_per_atom": 3.02, "band_gap_eV": 0.0, "states_at_fermi_level_per_eV_per_atom": 0.57, "unenhanced_sommerfeld_coefficient_mJ_per_K2_per_mol_of_atoms": 1.35, "density_g_per_cm3": 7.21, "volume_Å3_per_atom": 20.37, "magnetic_order": "none", "formation_energy_with_spin_orbit_eV_per_atom": -0.068, "band_gap_with_spin_orbit_eV": 0.0, "states_at_fermi_level_with_spin_orbit_per_eV_per_atom": 0.57, "dimensions_of_bonding": 3, "is_polar": true, "nearest_neighbours_Å": {"Au–S": 2.34, "Ag–S": 2.38}, "neighbours": {"Ag1": "4 S (2 at 2.60 and 2 at 2.66 Å) and 3 Ag (1 at 2.82 and 2 at 3.24 Å) [AgS₄, with angles of 89, 92, 104 and 179°]", "Ag2": "2 S at 2.38 Å (166° apart), 3 Ag (1 at 2.82 and 2 at 2.95 Å) and 1 Au at 2.86 Å", "Ag3": "4 S (2 at 2.46 to 2.47 and 2 at 3.05 to 3.35 Å, the nearest two 147° apart), 2 Ag at 2.92 and 3.21 Å and 1 Au at 3.02 Å [AgS₄, with angles of 83, 89, 102 and 147°; 1 more S at 3.84 Å]", "Ag4": "4 S (3 at 2.51 to 2.69 and 1 at 3.03 Å), 1 Au at 2.89 Å and 4 Ag at 2.92 to 3.27 Å", "Au": "2 S at 2.34 Å (171° apart) and 5 Ag (1 at 2.86, 2 at 2.89 and 2 at 3.02 Å)", "S1": "1 Au at 2.34 Å and 5 Ag (2 at 2.47, 1 at 2.60 and 2 at 3.03 Å)", "S2": "1 Au at 2.34 Å and 7 Ag (3 at 2.58 to 2.60 and 4 at 3.05 to 3.35 Å)", "S3": "5 Ag at 2.38 to 2.69 Å"}, "lowest_mixture_of_other_formulas": [{"formula": "Ag2S", "space_group": "Cmcm", "share_of_atoms": 0.682, "formation_energy_eV_per_atom": -0.125, "structure_is_from": "the Materials Project"}, {"formula": "AgAuS2", "space_group": "P2_1/c", "share_of_atoms": 0.182, "formation_energy_eV_per_atom": -0.124, "structure_is_by_analogy": true}, {"formula": "AgAuS", "space_group": "Cmce", "share_of_atoms": 0.136, "formation_energy_eV_per_atom": -0.148, "structure_is_from": "our own calculations"}], "energy_above_that_mixture_meV_per_atom": 58}, "notes_on_the_results": {"notes": ["Through its 2 to 4 S, each Ag shares edges with 0 to 4 Ag, and corners with 8 to 14 Ag (Ag–S–Ag 71 to 151°). That count leaves out Au.", "No lower state came from starting with parallel spins.", "Its Fermi level lies about 0.3 eV below a gap of about 1.0 eV, with 1 hole between them for every 11 atoms."]}, "run_times": {"relaxation_and_ground_state": ["The learned potential PET-MAD, first guess at the structure, which DFT may not use (11 atoms): 10 s on 4 vCPUs (Intel Xeon).", "r²SCAN single point, 2 runs (11 atoms): 25 s (147 k-points, light settings) and 56 s (45 k-points, spin-polarised) on 4 vCPUs (Intel Xeon).", "r²SCAN single point, 3 runs (11 atoms): from 7 s (147 k-points, spin-polarised, light settings) to 11 s (448 k-points) on 16 vCPUs (AMD EPYC), summing to 25 s.", "r²SCAN relaxation (11 atoms, 180 k-points, 7 steps): 14 s on 16 vCPUs (AMD EPYC).", "r²SCAN single point with band energies (11 atoms, 200 k-points, bands at 288 k-points): 21 s on 16 vCPUs (AMD EPYC).", "r²SCAN single point with density of states (11 atoms, 100 k-points, 800-point k-mesh for the density of states): 12 s on 16 vCPUs (AMD EPYC).", "r²SCAN+SOC single point with density of states (11 atoms, 100 k-points, 800-point k-mesh for the density of states): 2.8 min on 16 vCPUs (Intel Xeon).", "Together these used 70 vCPU-minutes."]}}